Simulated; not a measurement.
{"formula": "K3Nb2AsSe11", "space_group": "Cc", "property": "the gap and the moments in HISS, a hybrid with two range separations", "method": {"name": "a middle-range hybrid, starting from the crystal as relaxed in r²SCAN+rVV10", "program": "dft", "run_in": "HISS", "in_general": "HISS has exact exchange only at middle range (Lucero et al., 2012). Spin–orbit coupling and zero-point motion are left out. Allowing for those, in our tests it usually beat HSE06 in main-group semiconductors above 1.5 eV (tetrahedral ones mostly within 0.3), copper and silver halides, and wide-gap ionic crystals, though there it stays too narrow. Narrower gaps were too wide, and transition-metal oxides' by up to 3 eV. The DFT code gives the levels and the moments, and our own scripts find the band edges among them.", "caveats": ["The authors of HISS fitted its three parameters partly to the band gaps of a small set of solids, and this crystal may have been among them."]}, "notes": ["The DFT code calculated the crystal as relaxed in r²SCAN+rVV10, with no atom moved, in HISS, which has exact exchange only at middle range, on PBE: at most 36%, where two electrons are 0.8 Å apart, and none where they meet or are far apart."], "structure": {"cell": {"a": 14.928, "b": 12.868, "c": 9.944, "beta": 100.68}, "sites": [["K", "4a", 0, 0.0687, 0], ["K", "4a", 0.1174, 0.4192, 0.7527], ["K", "4a", 0.2453, 0.0758, 0.6643], ["Nb", "4a", 0.1996, 0.2265, 0.2715], ["Nb", "4a", 0.3851, 0.2927, 0.0865], ["As", "4a", 0.4619, 0.1501, 0.8164], ["Se", "4a", 0.0391, 0.1704, 0.6717], ["Se", "4a", 0.0881, 0.3115, 0.0707], ["Se", "4a", 0.1184, 0.3494, 0.4265], ["Se", "4a", 0.127, 0.0751, 0.3305], ["Se", "4a", 0.2031, 0.2017, 0.0107], ["Se", "4a", 0.2995, 0.4658, 0.0251], ["Se", "4a", 0.3088, 0.4064, 0.2503], ["Se", "4a", 0.3334, 0.2465, 0.4824], ["Se", "4a", 0.3695, 0.1548, 0.293], ["Se", "4a", 0.393, 0.3168, 0.8251], ["Se", "4a", 0.3957, 0.0916, 0.0096]], "relaxed_in": "r²SCAN+rVV10", "starting_structure": "a measured one from the Crystallography Open Database"}, "values": {"band_gap_by_HISS_in_eV": 2.24, "excess_of_the_least_direct_gap_over_the_band_gap_by_HISS_in_eV": 0.06}, "notes_on_the_results": {"notes": ["Band gap (HISS): 2.24 eV, indirect, from a point near k = (0.41, 0, 0.27) to a point near k = (0.85, 0, −0.54). At their nearest, the two edges' k-points lie 0.24 Å⁻¹ apart. The least direct gap is 2.30 eV, at a point near k = (0.76, 0.06, −0.59). r²SCAN+rVV10's own gap is 1.42 eV, from a point near k = (0, 0.6, 0) to a point near k = (0.85, 0, −0.54), and its least direct gap is 1.49 eV. Here k is in the reciprocal axes of the conventional cell."]}, "run_times": {"this_calculation": ["HISS single point with band energies (34 atoms, 9 k-points, bands at 9 k-points): 13 min on 32 vCPUs (Intel Xeon)."]}}